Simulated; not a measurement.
{"material": "amorphous Si₂₃As₁₁Se₅₈Te₈", "family": "selector and phase-change alloys", "design": {"base": "Se", "second": "Te", "second_percent": 8, "third": "As", "third_percent": 11, "fourth": "Si", "fourth_percent": 23}, "nominal_atomic_percent": {"As": 11.0, "Se": 58.0, "Si": 23.0, "Te": 8.0}, "method": "One cell of this glass, which learned potentials quenched from the melt and DFT then relaxed. One cell's values scatter about the glass's. The melts were cooled under a load, which was chosen to bring six trial glasses near their measured densities. So fast a quench leaves more disorder than a real glass has, and the composition may really crystallise or unmix. VASP then calculated the cells in r²SCAN+rVV10 at one k-point, without spin. A learned potential proposes how the ions follow a strain or a field, and directions in which it slides are pinned. That can leave one cell's modulus a fifth too high. The moduli are Voigt's averages, an upper bound. Neighbours are counted within 0.4 Å of the sum of their covalent radii but not across four-membered rings, and their means are over the atoms. The mean bond length averages each kind of bond's median. The formation energy is from the elements' crystals and molecules, with no correction. The electrons' responses are plain r²SCAN's. The spectrum is of independent electrons on a finer mesh, with the empty bands raised by HSE06's shift. Tauc's line is fitted where α is 100,000 to 400,000 per cm. The index is at 1550 nm, from that spectrum alone. The index leaves out the defects' absorption, below the Tauc gap or under 0.25 eV in r²SCAN. A nearly gapless cell's index can be a fifth from the others'.", "check_against_measurements": {"summary": "Against measurements on chalcogenide films and glasses, this method's mean error, and its root-mean-square error in a change, were: density 3% low and 4% (32 cases, and 1 with no value); Young's modulus 14% low and 20% (32 cases); index 7% high and 11% (18 cases); dielectric constant κ 4% high and 24% (8 cases, and 2 with no value); Tauc gap 22% low and 29% (27 cases). Over amorphous materials of all sorts, they were 1% high and 2% for 50 bond lengths, and 1% high and 13% for 53 coordination numbers. Between like materials the Tauc gap did no better than predicting no change. There were too few cases to judge dielectric constant κ. No formation energy or thermal conductivity was compared.", "properties": {"density": {"bar": "met", "least_change_taken_as_resolved": "10%"}, "Young's modulus": {"bar": "missed, with an error in a change of 20%, against a bar of 13% and 44% for predicting no change", "least_change_taken_as_resolved": "22%"}, "refractive index": {"bar": "missed, with an error in a change of 11%, against a bar of 3.5% and 22% for predicting no change", "least_change_taken_as_resolved": "13%"}, "mean bond length": {"bar": "missed, with an error in a change of 2.7% among films, against a bar of 2% and 22% for predicting no change", "least_change_taken_as_resolved": "4%"}, "mean coordination number": {"bar": "missed, with an error in a change of 13% (15% among films), against a bar of 10% and 69% for predicting no change", "least_change_taken_as_resolved": "17%"}}, "failed": {"Tauc gap, between like materials": "an error in a change of 29%, against a bar of 9% and 24% for predicting no change"}}, "atoms_in_the_cell": {"As": 10, "Se": 57, "Si": 23, "Te": 8}, "density_g_per_cm3": 3.67, "mean_coordination": 2.571, "mean_bond_length_angstrom": 2.35, "formation_energy_ev_per_atom": -0.28, "refractive_index": 2.266, "tauc_gap_ev": 2.132, "hse06_gap_between_levels_at_gamma_ev": 2.144, "failures": ["It gave no response to a field. Its Born charges missed their sum rule by over 0.1 e an atom, as a stalled run's can, and it is left out.", "It gave no elastic constants. They came out unstable, which this method's noise can cause."], "structure_from_the_learned_potential": {"cubic_cell_side_angstrom": 14.556, "positions_angstrom": {"As": [[11.172, 12.538, 12.203], [13.78, 1.852, 4.81], [1.565, 0.666, 10.44], [1.841, 6.004, 14.004], [13.579, 9.955, 9.962], [8.08, 13.577, 8.27], [2.78, 5.206, 5.755], [9.328, 4.389, 10.677], [8.722, 6.825, 1.636], [3.753, 5.663, 3.532]], "Se": [[6.162, 12.637, 3.417], [12.642, 4.719, 3.203], [3.71, 11.377, 1.475], [4.277, 2.963, 14.478], [14.368, 14.453, 6.109], [4.885, 9.81, 7.764], [8.538, 2.379, 14.242], [7.896, 5.34, 9.035], [7.809, 10.825, 6.333], [11.369, 1.609, 4.988], [5.854, 3.001, 7.123], [4.393, 11.347, 12.592], [2.626, 11.385, 5.0], [3.135, 7.742, 0.492], [14.032, 9.166, 6.105], [14.159, 6.894, 5.391], [7.626, 11.118, 11.242], [4.984, 13.454, 6.81], [11.796, 2.311, 0.851], [0.392, 13.197, 2.251], [10.632, 5.288, 6.014], [2.184, 2.712, 11.599], [3.206, 0.81, 2.935], [2.794, 14.14, 13.868], [7.007, 14.388, 12.924], [0.632, 2.003, 0.488], [8.228, 14.476, 5.98], [13.827, 6.284, 9.047], [11.22, 0.422, 12.26], [5.018, 13.942, 10.153], [11.436, 11.69, 5.135], [6.279, 6.635, 6.16], [6.77, 9.928, 0.279], [10.584, 9.153, 7.46], [0.821, 10.559, 14.03], [5.321, 9.034, 3.921], [1.951, 4.434, 2.435], [1.928, 6.873, 11.658], [4.245, 5.349, 9.154], [10.347, 5.695, 0.254], [13.362, 4.783, 12.187], [5.25, 3.755, 3.437], [1.978, 12.086, 8.481], [10.347, 12.811, 8.519], [2.639, 7.497, 6.437], [13.887, 1.281, 9.727], [10.475, 6.525, 10.782], [8.378, 1.094, 9.461], [14.246, 3.362, 6.633], [11.168, 3.389, 9.354], [0.687, 9.532, 2.819], [5.949, 2.963, 11.259], [14.286, 6.888, 0.3], [11.222, 8.303, 3.735], [8.967, 3.637, 3.124], [2.513, 1.35, 8.323], [13.196, 8.591, 11.93]], "Si": [[4.795, 5.043, 6.955], [12.211, 5.17, 10.229], [6.194, 9.942, 12.616], [14.281, 6.663, 11.265], [10.316, 0.907, 14.317], [1.055, 8.656, 0.748], [6.622, 0.831, 10.892], [1.42, 11.28, 1.563], [6.806, 12.764, 5.59], [3.611, 2.903, 2.112], [6.025, 12.677, 11.757], [0.318, 1.456, 7.693], [3.675, 11.598, 7.005], [11.842, 9.506, 5.582], [9.923, 3.583, 1.043], [12.072, 6.398, 4.64], [1.771, 0.177, 1.281], [10.903, 3.728, 4.35], [6.071, 3.973, 9.2], [2.456, 1.839, 13.642], [4.427, 11.128, 3.629], [9.989, 11.28, 6.869], [4.724, 8.309, 6.018]], "Te": [[9.155, 9.058, 0.279], [6.509, 5.796, 0.584], [7.32, 6.326, 12.59], [9.719, 13.369, 1.034], [13.578, 12.318, 11.152], [11.956, 12.099, 0.125], [1.704, 9.881, 9.861], [5.365, 7.862, 11.522]]}}, "structure_relaxed_by_dft": {"cubic_cell_side_angstrom": 14.627, "positions_angstrom": {"As": [[11.184, 12.713, 12.133], [13.87, 1.876, 4.798], [1.59, 0.624, 10.487], [1.894, 6.046, 13.994], [13.721, 10.057, 10.014], [8.161, 13.725, 8.275], [2.803, 5.233, 5.766], [9.379, 4.412, 10.794], [8.725, 6.817, 1.615], [3.783, 5.651, 3.533]], "Se": [[6.146, 12.711, 3.447], [12.702, 4.706, 3.226], [3.684, 11.466, 1.502], [4.256, 2.867, 14.592], [14.528, 14.545, 6.072], [4.885, 9.878, 7.776], [8.593, 2.367, 14.365], [7.94, 5.405, 9.157], [7.831, 10.962, 6.422], [11.459, 1.599, 5.022], [5.898, 3.107, 7.157], [4.509, 11.441, 12.711], [2.609, 11.461, 5.042], [3.186, 7.744, 0.492], [14.057, 9.165, 6.119], [14.233, 6.924, 5.35], [7.777, 11.259, 11.43], [4.955, 13.539, 6.831], [11.86, 2.315, 0.889], [0.301, 13.194, 2.256], [10.725, 5.251, 6.075], [2.168, 2.655, 11.693], [3.088, 0.762, 2.98], [2.674, 14.144, 13.945], [6.987, 14.578, 12.957], [0.585, 1.986, 0.518], [8.163, 14.623, 5.969], [13.873, 6.326, 9.076], [11.382, 0.528, 12.342], [5.158, 13.917, 10.124], [11.471, 11.705, 5.05], [6.298, 6.733, 6.17], [6.895, 10.007, 0.341], [10.635, 9.289, 7.496], [0.827, 10.568, 14.137], [5.292, 9.115, 3.929], [1.952, 4.439, 2.424], [1.999, 7.028, 11.686], [4.272, 5.469, 9.174], [10.387, 5.663, 0.294], [13.582, 4.843, 12.229], [5.199, 3.66, 3.497], [1.983, 12.169, 8.547], [10.455, 12.999, 8.395], [2.64, 7.54, 6.45], [13.982, 1.181, 9.706], [10.553, 6.511, 10.994], [8.469, 1.136, 9.519], [14.371, 3.353, 6.647], [11.252, 3.408, 9.529], [0.727, 9.514, 2.851], [5.878, 2.937, 11.226], [14.419, 6.91, 0.269], [11.217, 8.269, 3.783], [9.008, 3.629, 3.185], [2.549, 1.34, 8.387], [13.317, 8.651, 11.954]], "Si": [[4.818, 5.137, 6.98], [12.312, 5.213, 10.347], [6.329, 10.046, 12.752], [14.426, 6.743, 11.269], [10.404, 0.921, 14.378], [1.114, 8.666, 0.769], [6.648, 0.85, 10.876], [1.397, 11.295, 1.596], [6.781, 12.864, 5.623], [3.557, 2.84, 2.151], [6.116, 12.781, 11.846], [0.371, 1.444, 7.698], [3.656, 11.665, 7.049], [11.871, 9.53, 5.573], [9.978, 3.57, 1.101], [12.134, 6.382, 4.67], [1.676, 0.122, 1.303], [10.966, 3.715, 4.382], [6.089, 4.064, 9.24], [2.418, 1.786, 13.746], [4.403, 11.213, 3.654], [10.046, 11.392, 6.825], [4.716, 8.38, 6.024]], "Te": [[9.212, 8.995, 0.203], [6.495, 5.79, 0.61], [7.11, 6.086, 12.618], [9.71, 13.436, 0.937], [13.694, 12.349, 11.34], [11.883, 12.083, 14.557], [1.768, 10.031, 10.038], [5.474, 8.013, 11.611]]}}, "run_times": ["melt and quench on a learned NEP in LAMMPS, and an anneal on PET-MAD-S 1.6, 6 runs (98 to 102 atoms): 612 to 1,436 s each on 4 vCPUs (AMD EPYC, Intel Xeon).", "r²SCAN+rVV10 relaxation in VASP, 6 runs (98 to 102 atoms): 363 to 2,121 s each on 16 vCPUs (AMD EPYC, Intel Xeon).", "r²SCAN response to a field in VASP, 4 runs (98 to 102 atoms): 873 to 1,876 s each on 16 vCPUs (AMD EPYC, Intel Xeon).", "r²SCAN+rVV10 force constants in VASP, 3 runs (98 to 102 atoms): 683 to 791 s each on 16 vCPUs (AMD EPYC).", "r²SCAN+rVV10 elastic constants in VASP, 5 runs (98 to 102 atoms): 705 to 1,114 s each on 16 vCPUs (AMD EPYC, Intel Xeon).", "HSE06 levels in VASP, 4 runs (98 to 102 atoms): 142 to 298 s each on 16 vCPUs (AMD EPYC, Intel Xeon).", "r²SCAN optical spectrum in VASP, 4 runs (98 to 102 atoms): 420 to 850 s each on 16 vCPUs (AMD EPYC, Intel Xeon).", "r²SCAN+rVV10 elastic constants in VASP, with no result: 761 s on 16 vCPUs (Intel Xeon)."]}